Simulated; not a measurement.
{"formula": "RbBiF6", "space_group": "R-3", "property": "orbital make-up of the electronic states", "method": {"name": "r²SCAN, with Löwdin's projections of the states", "program": "our DFT code", "known_error": "In our tests on 61 crystals, our DFT code and VASP agreed within 0.05 eV on a centre and 1 point on a share nine times in ten, but another choice of orbitals often changes a share by 10 to 60% of itself, and typically moves a centre by 0.1 eV, or by 0.3 for an early metal's d and 0.7 for a metal's p."}, "notes": ["Our DFT code projects the states on free atoms' orbitals, made orthogonal by Löwdin's method, and our own script averages over energy, so counts and shares are approximate.", "A shell's centre is the mean energy of the middle 80% of its filled states, over all its element's atoms, and its marks are the means around their 10% and 90% points. Its count includes its share of the bonds, so a formally empty shell has one too.", "What a shell has below the lowest energy that is counted, as in the 2s bands of N, O and F, is left out, so its count can be short.", "Energies are from the valence-band top, and states are counted down to −12 eV, or −17 for Rb 4p and Bi 6s. A shell may have gaps between its marks, so its centre is a mean and needn't be a level. Weight in a distant band can pull a mark far out, and the centre too.", "The shares of the highest filled and the lowest empty state are means over any states that are degenerate with them. Those within 0.3 eV can differ, since a flatter band nearby can outweigh that state.", "The rest of the states lies in shells that aren't named, such as most elements' outer s, or in no orbital, as between the atoms. Most metals' empty p shells aren't projected on, so their neighbours' counts and shares take in part of that weight.", "These states are calculated without spin–orbit coupling, which would split Bi 6p and Rb 4p.", "The remaining notes are on the crystal's structure and ground state.", "The gap of a halide in r²SCAN is typically 25 to 35% too narrow, by our tests."], "structure": {"cell": {"a": 7.713, "c": 7.796}, "sites": [["Rb", "3a", 0, 0, 0], ["Bi", "3b", 0, 0, 0.5], ["F", "18f", 0.0551, 0.2301, 0.6543]], "relaxed_in": "r²SCAN", "starting_structure": "a calculated one from the Materials Project"}, "values": {"filled_shells": {"Rb 4p": {"electrons_per_atom": 6.0, "centre_eV": -5.62, "lower_mark_eV": -5.7, "upper_mark_eV": -5.4}, "Bi 6s": {"electrons_per_atom": 0.9, "centre_eV": -7.31, "lower_mark_eV": -7.3, "upper_mark_eV": -7.3}, "Bi 6p": {"electrons_per_atom": 0.8, "centre_eV": -2.83, "lower_mark_eV": -3.0, "upper_mark_eV": -2.0}, "F 2p": {"electrons_per_atom": 5.6, "centre_eV": -0.91, "lower_mark_eV": -3.0, "upper_mark_eV": -0.1}}, "shares_within_0.3_eV_of_the_valence_band_top_percent": {"F 2p": 99, "the rest": 1}, "shares_within_0.3_eV_of_the_conduction_band_bottom_percent": {"F 2p": 51, "Bi 6s": 35, "the rest": 14}, "shares_of_the_highest_filled_state_percent": {"F 2p": 99, "the rest": 1}, "shares_of_the_lowest_empty_state_percent": {"F 2p": 49, "Bi 6s": 31, "the rest": 20}}, "ground_state": {"method": "r²SCAN", "program": "our DFT code", "energy_above_hull_meV_per_atom": 0, "magnetic_order": "none"}, "notes_on_the_results": {"notes": ["The highest energy at which Rb 4p holds most of the states is −5.44 eV, and the next band begins 2.35 eV above that."]}, "run_times": {"this_property": ["Our DFT code, r²SCAN single point with density of states (8 atoms, 5×5×5 k-mesh, 11×11×11 k-mesh for the density of states): 8 s on 16 vCPUs (AMD EPYC)."]}}